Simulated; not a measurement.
{"material": "CuZn(110) on MoB₂(10−14) (rhombohedral MoB₂ structure)", "family": "metal films on borides", "design": {"metal": "CuZn(110)", "substrate": "MoB2(10-14)"}, "interface": "CuZn(110) on MoB₂(10−14) (rhombohedral MoB₂ structure)", "metal_structure": "caesium chloride", "model": "A clean film on a clean face, at 0 K. It is strained to a common cell with at least six of its atoms to a layer, and never to a smaller one or a multiple of that, even where the two lattices match, so it usually meets the face at many different sites. The work of adhesion is the work to part them, or twice the metal's surface energy if that is less. The contact angle follows from it by the Young–Dupré equation.", "method": "r²SCAN+rVV10 with PAW at 450 eV, in the DFT code. The learned potential PET-MAD searched for the face's reconstruction and the film's placing, and DFT relaxed the lowest that it found, with the ceramic's lower half held and the film's outer layers rigid. There is no dipole correction. Each material's crystal and surface energy, and an insulator's band edges, were calculated once beforehand, and aren't among this design's timed runs.", "check_against_measurements": {"summary": "The work of adhesion was compared with published wetting, mostly read at second hand (Samsonov 1973, Passerone 2006 and 2007, and others). Nearly all is of liquid drops, whose works were divided by 0.78, the median ratio of the liquids' measured tensions to the calculated surface energies. On 18 pairs, changes were 1.21 J/m² off, against 1.36 for predicting none. All 18 were calculated to wet fully, though 13 were measured at over 90°, perhaps on oxidised faces. Each value is then twice the metal's surface energy, whatever the substrate. With one disputed pair, Cu on TiB₂, the method is no better than predicting no change. The height is unchecked. Those pairs are all on TiB₂, ZrB₂ and HfB₂, so the other borides are unchecked, as are films of Sb, Bi and compounds.", "properties": {"work of adhesion": {"bar": "missed, with an error in a change of 1.21 J/m² where at most 0.45 was allowed, and 55% of signs right where 80% were needed", "least_change_taken_as_resolved": "1.3 J/m²"}}}, "warnings": ["The film is perfectly ordered, and none of its elements is let gather at a face. Its contact angle is only formal."], "work_of_adhesion_J_per_m2": 2.84, "work_to_part_J_per_m2": 2.84, "work_to_part_before_sides_relax_J_per_m2": 3.33, "work_to_part_by_PET_MAD_J_per_m2": 2.36, "given_back_as_sides_relax_J_per_m2": {"film": 0.27, "ceramic": 0.22}, "contact_angle_degrees": 41, "metal_surface_energy_J_per_m2": 1.61, "ceramic_surface_energy_mean_of_both_faces_J_per_m2": 2.72, "first_layer_above_highest_ceramic_atom_angstrom": 1.77, "first_layer_to_nearest_ceramic_atom": {"Cu–B": {"least_angstrom": 2.1, "mean_angstrom": 2.25, "film_atoms": 6, "film_atoms_near_the_least": 5, "near_means_within_angstrom": 0.35}, "Cu–Mo": {"least_angstrom": 2.64, "mean_angstrom": 2.78, "film_atoms": 6, "film_atoms_near_the_least": 6, "near_means_within_angstrom": 0.35}, "Zn–B": {"least_angstrom": 2.23, "mean_angstrom": 2.36, "film_atoms": 6, "film_atoms_near_the_least": 5, "near_means_within_angstrom": 0.35}, "Zn–Mo": {"least_angstrom": 2.63, "mean_angstrom": 2.81, "film_atoms": 6, "film_atoms_near_the_least": 5, "near_means_within_angstrom": 0.35}}, "in_the_top_angstrom_of_a_cell_of_the_bare_face": "4 B and 2 Mo", "area_angstrom2": 70.2, "film_principal_strains": [0.0356, -0.0548], "angle_as_laid_between_film_shortest_in_plane_bond_and_face_shortest_repeat_degrees": 14.5, "k_mesh": [3, 3, 1], "crystals": ["MoB₂ is indexed in R-3m, with a = 3.010 Å, c = 20.848 Å, as DFT relaxed it. It started from the Materials Project's entry mp-2331, which PET-MAD relaxed first.", "CuZn is indexed in Pm-3m, with a = 2.906 Å, as DFT relaxed it. It started from the Crystallography Open Database's entry 9008814, which PET-MAD relaxed first."], "structure_relaxed_by_PET_MAD": {"cell_angstrom": [[-8.332, 0.0, 0.0], [3.261, -8.419, 0.0], [0.0, 0.0, 27.083]], "elements": ["B", "B", "B", "Mo", "Mo", "Mo", "B", "B", "B", "B", "B", "B", "Mo", "Mo", "Mo", "B", "B", "B", "B", "B", "B", "Mo", "Mo", "Mo", "B", "B", "B", "B", "B", "B", "Mo", "Mo", "Mo", "B", "B", "B", "B", "B", "B", "Mo", "Mo", "Mo", "B", "B", "B", "B", "B", "B", "Mo", "Mo", "Mo", "B", "B", "B", "B", "B", "B", "Mo", "Mo", "Mo", "B", "B", "B", "B", "B", "B", "Mo", "Mo", "Mo", "B", "B", "B", "Zn", "Zn", "Zn", "Zn", "Zn", "Zn", "Cu", "Cu", "Cu", "Cu", "Cu", "Cu", "Zn", "Zn", "Zn", "Zn", "Zn", "Zn", "Cu", "Cu", "Cu", "Cu", "Cu", "Cu", "Zn", "Zn", "Zn", "Zn", "Zn", "Zn", "Cu", "Cu", "Cu", "Cu", "Cu", "Cu", "Zn", "Zn", "Zn", "Zn", "Zn", "Zn", "Cu", "Cu", "Cu", "Cu", "Cu", "Cu"], "positions_angstrom": [[0.429, -6.287, 5.642], [-0.658, -3.481, 5.642], [-1.745, -0.674, 5.642], [1.458, -4.276, 5.605], [0.371, -1.469, 5.605], [2.545, -7.082, 5.605], [-3.638, -7.864, 5.5], [-4.725, -5.057, 5.5], [-5.812, -2.251, 5.5], [-3.693, -6.271, 6.03], [-4.78, -3.465, 6.03], [-5.867, -0.658, 6.03], [-1.596, -7.073, 6.47], [-2.683, -4.266, 6.47], [-3.77, -1.46, 6.47], [-0.494, -5.031, 6.341], [-1.581, -2.225, 6.341], [0.593, -7.838, 6.341], [0.823, -4.522, 7.714], [-0.264, -1.716, 7.714], [1.91, -7.328, 7.714], [-4.208, -8.085, 7.805], [-5.295, -5.278, 7.805], [-6.382, -2.472, 7.805], [-3.097, -6.041, 7.842], [-4.184, -3.234, 7.842], [-5.271, -0.428, 7.842], [-2.194, -7.305, 8.647], [-3.281, -4.498, 8.647], [-4.368, -1.692, 8.647], [-1.04, -5.244, 8.709], [-2.128, -2.438, 8.709], [0.047, -8.051, 8.709], [1.189, -5.994, 8.776], [0.102, -3.188, 8.776], [-0.985, -0.382, 8.776], [-4.783, -8.308, 10.052], [-5.872, -5.501, 10.052], [-6.955, -2.697, 10.053], [-3.641, -6.25, 10.132], [-4.73, -3.444, 10.139], [-5.811, -0.64, 10.136], [-1.408, -7.004, 10.204], [-2.493, -4.197, 10.195], [-3.587, -1.384, 10.204], [-1.619, -5.474, 11.007], [-2.712, -2.659, 10.991], [-0.534, -8.278, 11.018], [0.615, -6.221, 11.062], [-0.474, -3.416, 11.05], [-1.565, -0.598, 11.053], [-5.513, -6.972, 11.108], [-6.6, -4.171, 11.117], [-7.681, -1.362, 11.102], [-4.237, -6.468, 12.389], [-5.335, -3.661, 12.422], [-6.403, -0.89, 12.402], [-2.047, -7.257, 12.446], [-3.118, -4.415, 12.423], [-4.195, -1.633, 12.471], [-0.942, -5.23, 12.641], [-1.976, -2.387, 12.565], [0.161, -8.02, 12.648], [-0.082, -6.504, 13.454], [-1.065, -3.67, 13.326], [-2.148, -0.845, 13.376], [1.101, -4.458, 13.273], [0.031, -1.611, 13.245], [2.192, -7.214, 13.269], [-3.997, -7.976, 13.25], [-5.035, -5.178, 13.278], [-6.168, -2.399, 13.394], [-5.78, -5.12, 15.409], [-6.023, -8.952, 15.464], [-9.007, -4.519, 15.397], [-8.623, -8.963, 15.261], [-11.578, -4.878, 15.278], [-2.773, -9.105, 14.88], [-4.772, -2.894, 14.966], [-4.282, -7.227, 15.281], [-7.263, -2.773, 15.416], [-7.622, -6.606, 15.412], [-10.661, -2.636, 14.67], [-10.076, -6.9, 15.33], [-6.053, -2.561, 17.464], [-5.888, -6.812, 17.364], [-8.976, -2.54, 17.328], [-8.744, -6.718, 17.51], [-11.693, -2.538, 17.179], [-3.175, -6.753, 17.431], [-4.616, -4.616, 17.49], [-4.312, -8.939, 17.317], [-7.395, -4.632, 17.345], [-7.282, -8.82, 17.516], [-10.257, -4.638, 17.48], [-10.01, -8.809, 17.35], [-6.05, -4.974, 19.528], [-5.808, -9.184, 19.528], [-8.828, -4.974, 19.528], [-8.586, -9.184, 19.528], [-11.605, -4.974, 19.528], [-3.031, -9.184, 19.528], [-4.782, -2.869, 19.528], [-4.54, -7.079, 19.528], [-7.56, -2.869, 19.528], [-7.318, -7.079, 19.528], [-10.337, -2.869, 19.528], [-10.095, -7.079, 19.528], [-6.171, -2.869, 21.583], [-5.929, -7.079, 21.583], [-8.948, -2.869, 21.583], [-8.707, -7.079, 21.583], [-11.726, -2.869, 21.583], [-3.152, -7.079, 21.583], [-4.661, -4.974, 21.583], [-4.42, -9.184, 21.583], [-7.439, -4.974, 21.583], [-7.197, -9.184, 21.583], [-10.216, -4.974, 21.583], [-9.974, -9.184, 21.583]]}, "structure_relaxed_by_DFT": {"cell_angstrom": [[-8.332, 0.0, 0.0], [3.261, -8.419, 0.0], [0.0, 0.0, 27.083]], "elements": ["B", "B", "B", "Mo", "Mo", "Mo", "B", "B", "B", "B", "B", "B", "Mo", "Mo", "Mo", "B", "B", "B", "B", "B", "B", "Mo", "Mo", "Mo", "B", "B", "B", "B", "B", "B", "Mo", "Mo", "Mo", "B", "B", "B", "B", "B", "B", "Mo", "Mo", "Mo", "B", "B", "B", "B", "B", "B", "Mo", "Mo", "Mo", "B", "B", "B", "B", "B", "B", "Mo", "Mo", "Mo", "B", "B", "B", "B", "B", "B", "Mo", "Mo", "Mo", "B", "B", "B", "Zn", "Zn", "Zn", "Zn", "Zn", "Zn", "Cu", "Cu", "Cu", "Cu", "Cu", "Cu", "Zn", "Zn", "Zn", "Zn", "Zn", "Zn", "Cu", "Cu", "Cu", "Cu", "Cu", "Cu", "Zn", "Zn", "Zn", "Zn", "Zn", "Zn", "Cu", "Cu", "Cu", "Cu", "Cu", "Cu", "Zn", "Zn", "Zn", "Zn", "Zn", "Zn", "Cu", "Cu", "Cu", "Cu", "Cu", "Cu"], "positions_angstrom": [[0.429, -6.287, 5.642], [-0.658, -3.481, 5.642], [-1.745, -0.674, 5.642], [1.458, -4.276, 5.605], [0.371, -1.469, 5.605], [2.545, -7.082, 5.605], [-3.638, -7.864, 5.5], [-4.725, -5.057, 5.5], [-5.812, -2.251, 5.5], [-3.693, -6.271, 6.03], [-4.78, -3.465, 6.03], [-5.867, -0.658, 6.03], [-1.596, -7.073, 6.47], [-2.683, -4.266, 6.47], [-3.77, -1.46, 6.47], [-0.494, -5.031, 6.341], [-1.581, -2.225, 6.341], [0.593, -7.838, 6.341], [0.823, -4.522, 7.714], [-0.264, -1.716, 7.714], [1.91, -7.328, 7.714], [-4.208, -8.085, 7.805], [-5.295, -5.278, 7.805], [-6.382, -2.472, 7.805], [-3.097, -6.041, 7.842], [-4.184, -3.234, 7.842], [-5.271, -0.428, 7.842], [-2.194, -7.305, 8.647], [-3.281, -4.498, 8.647], [-4.368, -1.692, 8.647], [-1.04, -5.244, 8.709], [-2.128, -2.438, 8.709], [0.047, -8.051, 8.709], [1.189, -5.994, 8.776], [0.102, -3.188, 8.776], [-0.985, -0.382, 8.776], [-4.807, -8.315, 10.038], [-5.9, -5.509, 10.036], [-6.979, -2.704, 10.038], [-3.646, -6.252, 10.13], [-4.739, -3.446, 10.137], [-5.82, -0.644, 10.131], [-1.422, -7.006, 10.186], [-2.508, -4.2, 10.182], [-3.603, -1.392, 10.192], [-1.619, -5.471, 10.979], [-2.711, -2.659, 10.974], [-0.534, -8.274, 10.99], [0.602, -6.224, 11.03], [-0.481, -3.421, 11.034], [-1.575, -0.601, 11.038], [-5.516, -6.969, 11.087], [-6.602, -4.175, 11.096], [-7.686, -1.36, 11.09], [-4.248, -6.466, 12.381], [-5.344, -3.67, 12.402], [-6.418, -0.881, 12.383], [-2.033, -7.245, 12.408], [-3.117, -4.421, 12.399], [-4.204, -1.627, 12.438], [-0.94, -5.221, 12.609], [-1.981, -2.379, 12.561], [0.159, -8.006, 12.613], [-0.097, -6.498, 13.436], [-1.067, -3.662, 13.302], [-2.146, -0.831, 13.359], [1.097, -4.441, 13.254], [0.036, -1.598, 13.246], [2.189, -7.198, 13.249], [-3.991, -7.966, 13.246], [-5.027, -5.169, 13.3], [-6.167, -2.387, 13.337], [-5.807, -5.032, 15.387], [-6.036, -8.909, 15.438], [-9.023, -4.492, 15.359], [-8.654, -8.916, 15.197], [-11.613, -4.811, 15.227], [-2.862, -9.047, 14.936], [-4.794, -2.751, 15.033], [-4.322, -7.127, 15.234], [-7.272, -2.753, 15.391], [-7.621, -6.584, 15.37], [-10.657, -2.601, 14.678], [-10.106, -6.859, 15.241], [-6.065, -2.561, 17.433], [-5.907, -6.808, 17.297], [-9.002, -2.519, 17.265], [-8.777, -6.707, 17.444], [-11.688, -2.546, 17.178], [-3.184, -6.748, 17.367], [-4.629, -4.624, 17.442], [-4.335, -8.928, 17.273], [-7.423, -4.622, 17.296], [-7.327, -8.798, 17.456], [-10.263, -4.638, 17.417], [-10.026, -8.811, 17.298], [-6.061, -4.986, 19.471], [-5.819, -9.196, 19.471], [-8.838, -4.986, 19.471], [-8.597, -9.196, 19.471], [-11.616, -4.986, 19.471], [-3.042, -9.196, 19.471], [-4.793, -2.882, 19.471], [-4.551, -7.091, 19.471], [-7.571, -2.882, 19.471], [-7.329, -7.091, 19.471], [-10.348, -2.882, 19.471], [-10.106, -7.091, 19.471], [-6.182, -2.882, 21.526], [-5.94, -7.091, 21.526], [-8.959, -2.882, 21.526], [-8.718, -7.091, 21.526], [-11.737, -2.882, 21.526], [-3.163, -7.091, 21.526], [-4.672, -4.986, 21.526], [-4.43, -9.196, 21.526], [-7.45, -4.986, 21.526], [-7.208, -9.196, 21.526], [-10.227, -4.986, 21.526], [-9.985, -9.196, 21.526]]}, "run_times": ["search of a film's placings with PET-MAD (120 atoms): 120 s on 16 vCPUs (AMD EPYC).", "r²SCAN+rVV10 relaxation of a slab, 5 runs (48 to 120 atoms): 24 to 272 s each on 16 vCPUs (AMD EPYC, Intel Xeon)."]}